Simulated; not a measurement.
{"property": "adsorption energy", "adsorbate": "SiH3(NSi2H6)", "adsorbate_name": "trisilylamine", "adsorbate_formula": "H9NSi3", "surface": "α-cristobalite SiO₂(101) with 4.9 single silanols per nm²", "series": ["Adsorption of the monoaminosilanes on α-cristobalite SiO₂(101) with 4.9 single silanols per nm², changing the amino group", "Adsorption of SiH3(NSi2H6) on hydroxylated crystalline oxides, changing the oxide", "Adsorption of SiH3(NSi2H6) on hydroxylated SiO₂, changing its form and face", "Adsorption of SiH3(NSi2H6) on the metals, nitrides and oxides that meet in selective deposition, changing the surface", "Adsorption of SiH3(NSi2H6) on α-cristobalite SiO₂(101), changing how the surface is ended"], "definition": "The energy of the slab with one adsorbate, less those of the relaxed clean slab and the free adsorbate, so that a negative one means binding. It has no zero-point, thermal or spin–orbit term.", "method": "Plane-wave PAW DFT, with a dipole correction and Gaussian smearing of 0.01 eV, extrapolated to none. r²SCAN+rVV10 relaxed the slabs at a cutoff of 570 eV with the Γ point. rev-vdW-DF2, RPBE-D3, HSE06-D3 and ωB97M-V are self-consistent single points on those structures, at 510 eV (570 for ωB97M-V). D3 is the dftd3 library's, with zero damping for RPBE and Becke–Johnson damping for HSE06. The free adsorbate is in a box, at Γ, relaxed from a conformer that the learned potential OrbMol chose. The DFT code's cutoffs are the middle of a smooth edge, and its single points have its search for lower electronic states. The slab's runs have no spin, and that with the adsorbate was tested for a magnetic state.", "slab": "The slab was cut from the bulk crystal, with two sheets of tetrahedra. Its lowest layers are held at the bulk's places, and their cut bonds are capped with H. Its top was annealed with the learned potential PET-MAD-S 1.6, and r²SCAN+rVV10 then chose among several forms. Its cell has 64 O, 32 Si and 16 H, and one adsorbate on one side, which is 0.61 per nm².", "search": "The learned potential PET-MAD with D3 and another learned potential proposed poses from 240 starts and 48 further moves. DFT took a few steps in 10 trials, and went on to relax 4. The search was for the whole molecule, and didn't look for its reactions, whose products may lie much lower. Starts were put in contact, so a barrier may lie between the gas and a structure here.", "known_errors": "Against 14 measured energies of small molecules on hydroxylated silica, r²SCAN+rVV10 failed our check. It missed them by 0.51 eV on average (95% of their mean), mostly binding too strongly, and changes between like cases by 0.30 eV (326%). The other methods' errors in the energies were 83% in rev-vdW-DF2, 78% in RPBE-D3, 101% in HSE06-D3 and 93% in ωB97M-V. All but one of those cases set a powder against the best site of a small patch of glass, which has deep hollows and strained Si. They leave out additions across a Si–O bond, by a rule made after the first results. On quartz, the one crystal, r²SCAN+rVV10's error was 5%. None of those adsorbates had Si. In 76 adsorptions of molecules on silicon and, less often, its oxide and nitride, mostly weak ones, the mean differences from our values corrected to CCSD(T) were 8% (0.05 eV) for r²SCAN+rVV10, 10% for rev-vdW-DF2, 12% for ωB97M-V, 15% for RPBE-D3 and 17% for HSE06-D3. In 70 random cases, two searches that were at least as thorough as this one differed by over 0.05 eV in five (by up to 1.2 eV, or about 50%), and in a sixth only one of them found a minimum with the molecule whole. So a lower structure is missed in a few per cent or more. In 25 cases, 1.3 to 2 times the area moved the energy by 0.02 eV on average (1%), and 0.19 at most. In 27 cases on nine crystalline faces, a slab half as thick again moved it by 0.01 eV on average (1%) and 0.08 at most, but on rutile TiO₂(110) the thickness moved it by up to 0.3 eV (12%).", "adsorption_energy_eV": {"r²SCAN+rVV10": -0.5, "rev-vdW-DF2": -0.44, "RPBE-D3": -0.43, "HSE06-D3": -0.61, "ωB97M-V": -0.56}, "agreement": "The 5 functionals agree on the sign. They span 0.18 eV, or 36% of r²SCAN+rVV10's value.", "log10_of_the_desorption_rate_per_s": {"about": "Only an estimate, which takes the binding energy for the barrier. Its prefactor of 1e16 per second is assumed, and could be off by two or three powers of ten. Each 0.1 eV of error in the energy is about another, and r²SCAN+rVV10 mostly binds too strongly, so the true rate is probably higher, and may lie outside the range. A reaction may come first.", "150 °C": {"r²SCAN+rVV10": 10, "range_over_the_functionals": [9, 11]}, "300 °C": {"r²SCAN+rVV10": 12, "range_over_the_functionals": [11, 12]}}, "in_r²SCAN+rVV10": {"geometry": {"about": "A bond here is a distance within 0.4 Å of the sum of two covalent radii, or 0.3 Å with H.", "binding": "No atom of it is within bonding distance of the surface, and it has no ordinary hydrogen bond.", "pair_that_comes_nearest_to_a_bond_ang": {"adsorbate H to surface H": 1.88}, "height_of_its_lowest_Si_over_the_outermost_O_ang": 1.56, "its_most_changed_bonds_free_and_adsorbed_ang": {"Si–H": [[1.485, 1.496], [1.484, 1.478], [1.485, 1.482], [1.484, 1.486]]}, "largest_move_in_the_slab_but_for_H_ang": {"O": 0.14}, "shortest_distance_to_its_periodic_images_ang": 7.86}, "parts_of_the_energy_eV": {"straining_the_slab": 0.04, "straining_the_adsorbate": 0.05, "joining_the_two_in_those_shapes": -0.59}, "rVV10's_term_within_the_whole_eV": -0.31, "bader_charges_e": {"net_on_the_adsorbate's_atoms": 0.03}, "dipole_of_the_free_adsorbate_debye": 0.01, "shift_of_the_vacuum_level_on_adsorption_eV": 0.0, "other_relaxed_structures": [{"binding": "No atom of it is within bonding distance of the surface. It accepts 1 hydrogen bond.", "energy_from_the_same_zero_eV": -0.48}], "structure": {"about": "In Å, from the slab's nearest atom, with z along the outward normal.", "cell_ang": [[12.857, 0.0, 0.0], [-2.052, 12.692, 0.0], [0.0, 0.0, 29.0]], "adsorbate": ["Si 4.47 0.84 1.09", "H 5.83 0.74 0.52", "H 4.47 1.83 2.20", "H 3.49 1.28 0.07", "Si 2.34 -1.06 1.94", "N 4.01 -0.75 1.64", "Si 5.24 -1.97 1.75", "H 1.52 -0.85 0.71", "H 2.13 -2.44 2.41", "H 1.81 -0.09 2.94", "H 6.27 -1.56 2.73", "H 4.62 -3.24 2.20", "H 5.92 -2.19 0.45"], "nearest_atoms_of_the_slab": ["H 0.00 0.00 0.00", "H 0.67 -2.95 -0.41", "O 3.48 2.39 -2.47", "O 3.12 -2.83 -0.52", "O -0.66 0.57 -0.42", "O 4.65 -1.00 -1.80", "H 6.23 3.40 -0.50", "O 5.30 3.40 -0.78", "O 5.83 1.35 -2.40", "O 2.07 -1.16 -2.22", "H 3.35 -3.77 -0.50", "O -0.23 -3.01 -0.74", "Si 5.03 2.74 -2.25", "O 0.95 2.24 -1.79", "Si 5.72 -0.22 -2.74", "O 5.78 -4.30 -2.24", "Si 3.40 -2.02 -1.91", "O 8.98 0.22 -0.77", "O 7.19 -0.82 -2.47", "Si 2.01 3.00 -2.74", "H 8.85 2.79 -0.29", "Si -0.32 1.23 -1.86", "O 8.37 -4.15 -1.79", "O 6.74 -5.87 -0.47"]}}, "orbital_levels_from_the_vacuum_eV": {"about": "A thin slab's edges differ from a thick crystal's, and may be those of either face. An empty level within 1.2 eV of the vacuum is left out.", "r²SCAN+rVV10": {"clean_slab_over_the_whole_zone": {"highest_filled": -8.31, "lowest_empty": -1.59}, "free_adsorbate": {"highest_filled": -6.68}, "with_the_adsorbate_on_the_mesh": {"highest_filled": -6.71, "lowest_empty": -1.56, "shares_of_those_on_the_adsorbate": [0.98, 0.08]}}, "HSE06": {"clean_slab_over_the_whole_zone": {"highest_filled": -9.17, "lowest_empty": -1.4}, "free_adsorbate": {"highest_filled": -7.3}, "with_the_adsorbate_on_the_mesh": {"highest_filled": -7.3, "lowest_empty": -1.37, "shares_of_those_on_the_adsorbate": [0.98, 0.14]}}}, "runs_below": "They are those on the slab with its adsorbate, and any that ran out of memory. The references' had like inputs, and are left out with their warnings. The first steps were stopped after six on purpose, which the DFT code can call a failure.", "run_times": ["relaxations with a learned potential, and not DFT (125 atoms): 16 s on one shared H100.", "search for poses with the learned potential PET-MAD-S 1.6.0 and D3 (125 atoms): 1,837 s on 16 vCPUs (AMD EPYC).", "r²SCAN+rVV10 first steps from several poses in the DFT code, 3 runs (125 atoms): 163 to 324 s each on 8 vCPUs (AMD EPYC).", "r²SCAN+rVV10 relaxation, 4 runs (125 atoms): 48 to 159 s each on 8 vCPUs (AMD EPYC).", "r²SCAN+rVV10 single point, 3 runs (125 atoms): 125 to 201 s each on 8 vCPUs (AMD EPYC).", "rev-vdW-DF2 and RPBE single points (125 atoms): 54 s on 8 vCPUs (AMD EPYC).", "HSE06 single point (125 atoms): 17 s on one H200.", "ωB97M-V single point (125 atoms): 21 s on one H200."]}